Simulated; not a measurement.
{"formula": "RbErSeS", "space_group": "R3m", "property": "band gap", "method": {"name": "HSE06, without phonons or spin–orbit coupling", "program": "our DFT code", "known_error": "In our tests on six semiconductors with 4f electrons in the core, HSE06's gap was narrower than the measured one, mostly an edge of absorption, by 0.35 eV on average and by up to 0.6."}, "notes": ["Real 4f levels can lie within the gap, and absorb light below it.", "Coordinates of k are in the reciprocal axes of the conventional cell.", "The remaining notes are on the crystal's structure and ground state.", "Er is calculated as trivalent, with its 4f electrons held in the core, so their moment and levels are left out. Its PAW file is pslibrary's, regenerated with an added f projector that was set by agreement with VASP."], "values": {"band_gap_eV": 2.87, "gap_type": "indirect", "valence_top_at": "Γ", "conduction_bottom_at": "zone-boundary point k = (0, 0.5, 1)", "least_direct_gap_eV": 3.71, "least_direct_gap_at": "zone-boundary point k = (0, 0.5, 1)"}, "structure": {"cell": {"a": 4.072, "c": 23.254}, "sites": [["Rb", "3a", 0, 0, 0], ["Er", "3a", 0, 0, 0.4948], ["Se", "3a", 0, 0, 0.2297], ["S", "3a", 0, 0, 0.7671]], "relaxed_in": "r²SCAN+rVV10", "starting_structure": "a calculated one from the Open Quantum Materials Database"}, "ground_state": {"method": "r²SCAN+rVV10", "program": "our DFT code", "energy_above_hull_meV_per_atom": 6, "band_gap_eV": 2.35, "magnetic_order_without_4f_moments": "none"}, "run_times": {"this_property": ["Our DFT code, HSE06 single point with band energies (4 atoms, 100 k-points, bands at 2 k-points): 40 s on 16 vCPUs (Intel Xeon)."]}}